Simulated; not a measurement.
{"formula": "Cr5Al8", "space_group": "R3m", "property": "surface energy and work function", "of": {"face": "(1 1 -2 0)", "termination": "Al, with Cr2Al3 at 0.22 Å beneath it as cut"}, "method": {"name": "r²SCAN on a slab", "program": "dft", "known_error": "In our r²SCAN tests on four faces of Fe and Ni, work functions were 0.25 to 1.0 eV too low, and Fe's mean surface energy matched measurement; other magnets' are untested."}, "notes": ["The slab was started in the crystal's magnetic order, and no other was tried at the face.", "The surface stress is rough: in our test on one face of a metal, it went from 0.8 to 1.9 N/m with the mesh and the thickness.", "The moments are sizes, for each element's outermost atoms, however deep those lie. Each is within a sphere whose radius is about 0.4 of its atom's shortest bond, so a change in that bond at the face changes the value by that alone.", "The cut breaks 26.8 Cr–Al (2.60 to 3.31 Å) and 16.8 Al–Al (2.67 to 3.06 Å) bonds per nm², for the two new faces together.", "The slab is bare and stoichiometric. A learned potential (PET-OMat) chose its cut and starting positions, from which r²SCAN relaxed it. A reconstruction may have been missed, and no other thickness was tried.", "The remaining notes are on the crystal's structure and ground state.", "r²SCAN puts the magnetic metals Cr, Fe and Co too low in energy beside many of their compounds, so one that has been made can seem unstable, most of all where that element is among its competing phases.", "r²SCAN can give a metal moments that are too large, or that the real one lacks, and can choose the wrong order.", "r²SCAN's large moments on Cr made several metals' volumes over 5% too large in our tests."], "values": {"surface_energy_J_per_m2": 1.4, "work_function_eV": 4.37, "tensile_surface_stress_averaged_over_directions_N_per_m": 1.0, "outer_atoms_move_out_from_slab_middle_A": {"Al": -0.07}, "moment_within_spheres_of_topmost_atoms_μB": {"Cr": 3.25}, "their_moment_within_spheres_in_the_crystal_μB": {"Cr": {"least": 2.41, "greatest": 2.86}}}, "structure": {"cell": {"a": 13, "c": 7.945}, "sites": [["Cr", "3a", 0, 0, 0], ["Cr", "9b", 0.074, 0.926, 0.7441], ["Cr", "9b", 0.1172, 0.8828, 0.0646], ["Cr", "9b", 0.2186, 0.7814, 0.5845], ["Al", "3a", 0, 0, 0.4977], ["Al", "9b", 0.1169, 0.8831, 0.4292], ["Al", "9b", 0.2157, 0.7843, 0.244], ["Al", "9b", 0.2527, 0.7473, 0.9033], ["Al", "18c", 0.0074, 0.3786, 0.4702]], "relaxed_in": "r²SCAN", "starting_structure": "a measured one from the Crystallography Open Database", "slab": {"atoms": 52, "thickness_A": 13.0, "surface_cell": {"a": 7.94, "b": 7.96, "gamma": 109.4}}}, "ground_state": {"method": "r²SCAN", "program": "dft", "energy_above_hull_meV_per_atom": 165, "magnetic_order": "ferrimagnetic"}, "run_times": {"this_property": ["The learned potential PET-OMat, first guess at the structure, which DFT may not use (26 atoms): 9 s on 4 vCPUs (AMD EPYC).", "The learned potential PET-OMat, screening and relaxations of candidate slabs, 4 runs: from 74 s (at most 96 atoms, 1 face) to 3.0 min (at most 193 atoms, 6 faces) on 16 vCPUs (AMD EPYC), summing to 8.3 min.", "r²SCAN relaxation in a fixed cell, 4 runs (spin-polarised, cell with vacuum): from 27 min (52 atoms, 25 k-points, 7 steps) to 39 min (52 atoms, 25 k-points, 10 steps) on 16 vCPUs (AMD EPYC), summing to 2.4 h.", "r²SCAN relaxation in a fixed cell (52 atoms, 25 k-points, spin-polarised, cell with vacuum, 8 steps): 51 min on 32 vCPUs (AMD EPYC).", "r²SCAN single point, 8 runs (spin-polarised): from 2.9 min (26 atoms, 540 k-points) to 18 min (78 atoms, 36 k-points, cell with vacuum) on 16 vCPUs, summing to 78 min.", "r²SCAN relaxation in a fixed cell, with its SCF unconverged (52 atoms, 25 k-points, spin-polarised, cell with vacuum): 25 min on 16 vCPUs (Intel Xeon).", "Together these used 95 vCPU-hours.", "These runs were for 5 cuts of its faces together."]}}